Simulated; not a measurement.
{"formula": "Cu2TaSe4", "space_group": "P-42m", "property": "Bader charges", "method": {"name": "r²SCAN+rVV10, with Bader's analysis of the density", "program": "our DFT code", "known_error": "In our tests on over 100 crystals, our DFT code's and VASP's mean charges of an element differed by 0.01 e in the median, and by about 0.3 e at most, in perchlorates, where our DFT code's match a calculation with all the electrons."}, "notes": ["A Bader charge is not an oxidation state: in a salt it's usually smaller, and in an alloy it also counts how the atoms share the space.", "Our own script averages the atoms' charges, and gives any maximum of the density on a bond between two like atoms of a non-metal or metalloid to those atoms.", "Electrons between the atoms, as in an electride, count as an atom's unless the density has a maximum there.", "The values leave out spin–orbit coupling."], "caution": "The crystal's structure or ground state is in some doubt; see the notes after the results.", "structure": {"cell": {"a": 5.703, "c": 5.178}, "sites": [["Cu", "2e", 0.5, 0, 0], ["Ta", "1a", 0, 0, 0], ["Se", "4n", 0.2513, 0.2513, 0.2553]], "relaxed_in": "r²SCAN+rVV10", "starting_structure": "a calculated one from the Alexandria database"}, "values": {"mean_charges_e": {"Cu": 0.39, "Ta": 1.75, "Se": -0.63}, "mean_basin_volumes_Å3": {"Cu": 14.5, "Ta": 15.1, "Se": 31.1}}, "ground_state": {"method": "r²SCAN+rVV10", "program": "our DFT code", "energy_above_hull_meV_per_atom": 89, "magnetic_order": "ferromagnetic", "kind_of_order_is_decided_in_this_method": false}, "notes_on_the_results": {"notes": ["The remaining notes are on the crystal's structure and ground state.", "The magnetic order is undecided, since the lowest states are too close to rank with confidence. DFT often gives a metal weak moments that the real one lacks, so this one's may not be real."]}, "run_times": {"this_property": ["Our DFT code, r²SCAN+rVV10 single point with Bader charges (7 atoms, 504 k-points, spin-polarised): 36 s on 16 vCPUs (AMD EPYC)."]}}